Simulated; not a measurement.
{"formula": "BiSbTe2S", "space_group": "R3m", "property": "second-order optical susceptibility", "method": {"name": "r²SCAN perturbation theory to third order, for the electrons at low frequency with the ions held, on the structure from r²SCAN+rVV10", "program": "The DFT code, with our own scripts for the figures over directions", "known_error": "The error of these figures isn't known, since our tests against measurement counted no such run."}, "notes": ["The response has local fields but no excitons, and keeps r²SCAN's own gap, which is about 0.5 eV on its k-mesh, though a mesh can miss the band edges.", "If spin–orbit coupling, which this response leaves out, makes the real gap narrower than r²SCAN's is without it, the electrons' response is probably larger, and if it closes or inverts the gap these values don't hold.", "Where a cation has a lone pair, as Pb, Bi and Sn can, r²SCAN can greatly overstate the polar distortion, as it did in PbTiO₃ and Sn₂P₂S₆.", "The remaining notes are on the crystal's structure and ground state.", "The ground state's two gaps alone don't show whether spin–orbit coupling has inverted the bands.", "Without spin–orbit coupling, the gap in r²SCAN+rVV10 of a compound of Pb, Bi or Po can be far wider than the real one, as it is in PbTe and Bi₂Te₃.", "With spin–orbit coupling a gap in r²SCAN+rVV10 is usually too narrow, unless the bands are inverted, so it needn't be nearer the real one than the gap without."], "caution": "Some of these results are doubtful; see the notes after them.", "values": {"powder_d_pm_per_V": null, "largest_d_with_pump_and_harmonic_polarised_alike_pm_per_V": null}, "structure": {"cell": {"a": 4.206, "c": 30.29}, "sites": [["Bi", "3a", 0, 0, 0], ["Sb", "3a", 0, 0, 0.2211], ["Te", "3a", 0, 0, 0.3928], ["Te", "3a", 0, 0, 0.8311], ["S", "3a", 0, 0, 0.6092]], "relaxed_in": "r²SCAN+rVV10", "starting_structure": "a calculated one, made by putting other elements into a structure from the Materials Project or the Crystallography Open Database and relaxing it with the learned potential PET-OMat"}, "ground_state": {"method": "r²SCAN+rVV10", "program": "dft", "energy_above_hull_meV_per_atom": 5, "magnetic_order": "none"}, "notes_on_the_results": {"notes": ["This run failed a check, so its figures are only in these notes, as calculated, and aren't given as values. In r²SCAN+rVV10 the least direct gap is only 0.46 eV, under our limit of 0.7 eV, below which a response of third order depends strongly on the gap, and may not be converged.", "d = χ⁽²⁾/2 in pm/V, with x along a and z along c: d₃₃ = −91.2, d₃₁ = −35.0, d₂₂ = −3.06, and symmetry gives the rest.", "Kurtz and Perry's root mean square over orientations, as for a powder, is 59.0 pm/V. With the pump and its harmonic polarised alike, d reaches 91.2 pm/V, along c.", "The electrons' refractive index at low frequency is 4.871 for light polarised across c and 3.732 along it. Miller's ratio, the powder's d over the cube of the mean susceptibility of 19.5, is 0.008 pm/V. The run bounds its own numerical error at 1.77 pm/V in an entry of d.", "The remaining notes are on the crystal's structure and ground state.", "The crystal's relaxation moved far from the starting structure."]}, "run_times": {"this_property": ["r²SCAN DFPT Raman tensors and χ⁽²⁾ with their ground state (5 atoms, 6×6×6 k-mesh, 10×10×10 k-mesh for the density and further k-points of its own for the field's response): 4.1 min on 16 vCPUs (AMD EPYC)."]}}